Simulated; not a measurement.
{"formula": "Sr2CaAu6", "space_group": "P6/mmm", "property": "band gap", "method": {"name": "HSE06, without phonons or spin–orbit coupling", "program": "dft", "known_error": "In our tests HSE06 closed several narrow gaps, of up to 0.3 eV, and an optical one of 0.75 eV. A zero can also be false where the real crystal has a lower symmetry."}, "structure": {"cell": {"a": 8.197, "c": 3.794}, "sites": [["Sr", "2c", "1/3", "2/3", 0], ["Ca", "1a", 0, 0, 0], ["Au", "6k", 0.3316, 0, 0.5]], "relaxed_in": "r²SCAN", "starting_structure": "a calculated one from the Alexandria database"}, "values": {"band_gap_eV": 0.0, "band_gap_with_spin_orbit_eV": null}, "ground_state": {"method": "r²SCAN", "program": "dft", "energy_above_hull_meV_per_atom": 19, "band_gap_eV": 0.0, "band_gap_with_spin_orbit_eV": 0.0, "magnetic_order": "none"}, "notes_on_the_results": {"notes": ["HSE06 with spin–orbit coupling wasn't run, since so plain a metal would have no gap with it either."]}, "run_times": {"this_property": ["HSE06 single point with band energies (9 atoms, 112 k-points, bands at 6 k-points): 44 s on 16 vCPUs (AMD EPYC)."]}}